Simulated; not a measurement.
{"formula": "Pt5Ag", "space_group": "Cmmm", "property": "relaxed structure and formation energy", "method": {"name": "r²SCAN", "program": "dft", "known_error": "On alloys and other crystals with few anions or none in our tests, it missed measured formation enthalpies by 0.05 eV per atom and volumes by 1.5% on average. Its competing phases and elements may have used any of our builds. Put on one zero, their energies agreed within 0.13 meV per atom in nine of ten, but about one magnetic run in fifty ended in another state."}, "notes": ["A learned potential took the relaxation's first steps, and DFT finished it. No distortion of lower symmetry was looked for, except any that an order of spins or orbitals brings, so the crystal may be unstable against one.", "The values with spin–orbit coupling rest on a further run, with no atom moved. All the others leave it out.", "The hull is built from a list of measured and predicted phases of these elements, in the same method. Most of those were relaxed by a learned potential and then loosely by DFT, which in a few left the potential's cell as it was.", "In our tests the cohesive energies of 22 transition metals missed by 0.4 eV per atom on average, and a compound carries its elements' errors in proportion.", "The states at the Fermi level are averaged over about 0.1 eV.", "A label such as Pt1 counts that element's sites, in the structure's order.", "The formation energy is relative to fcc Pt and fcc Ag."], "caution": "Some of these results are doubtful; see the notes after them.", "values": {"formation_energy_eV_per_atom": 0.008, "energy_above_hull_meV_per_atom": 35, "cohesive_energy_eV_per_atom": 5.2, "band_gap_eV": 0.0, "states_at_fermi_level_per_eV_per_atom": 1.01, "unenhanced_sommerfeld_coefficient_mJ_per_K2_per_mol_of_atoms": 2.37, "density_g_per_cm3": 19.33, "volume_Å3_per_atom": 15.51, "magnetic_order": "none", "formation_energy_with_spin_orbit_eV_per_atom": 0.015, "band_gap_with_spin_orbit_eV": 0.0, "states_at_fermi_level_with_spin_orbit_per_eV_per_atom": 1.04, "dimensions_of_bonding": 3, "is_polar": false, "nearest_neighbours_Å": {"Pt–Pt": 2.76, "Pt–Ag": 2.79}, "neighbours": {"Pt1": "8 Pt (4 at 2.77 and 4 at 2.84 Å) and 4 Ag at 2.79 Å [cuboctahedron]", "Pt2": "10 Pt at 2.76 to 2.84 Å and 2 Ag at 2.82 Å [cuboctahedron]", "Pt3": "10 Pt at 2.77 to 2.85 Å and 2 Ag at 2.80 Å [cuboctahedron]", "Ag": "12 Pt (4 at 2.79, 4 at 2.80 and 4 at 2.82 Å) [cuboctahedron]"}, "shortest_distances_of_other_pairs_Å": {"Ag–Ag": 3.91}, "lowest_mixture_of_other_formulas": [{"formula": "Pt", "share_of_atoms": 0.667}, {"formula": "PtAg", "space_group": "R-3m", "share_of_atoms": 0.333, "formation_energy_eV_per_atom": -0.082, "structure_is_from": "the Materials Project"}], "energy_above_that_mixture_meV_per_atom": 35}, "structure": {"cell": {"a": 3.98, "b": 11.95, "c": 3.913}, "sites": [["Pt", "2a", 0, 0, 0], ["Pt", "4i", 0, 0.33, 0], ["Pt", "4j", 0, 0.1646, 0.5], ["Ag", "2c", 0.5, 0, 0.5]], "relaxed_in": "r²SCAN", "before_relaxation": {"source": "a calculated one from the Alexandria database", "space_group": "Cmmm", "cell": {"a": 4.013, "b": 12.076, "c": 3.937}, "sites": [["Pt", "2a", 0, 0, 0], ["Pt", "4i", 0, 0.3302, 0], ["Pt", "4j", 0, 0.1651, 0.5], ["Ag", "2c", 0.5, 0, 0.5]]}}, "notes_on_the_results": {"notes": ["Another structure of this formula, one from Alexandria in space group P4/mmm, lies 2 meV per atom below the crystal, which counts as a tie, and has nearly the same volume.", "No lower state came from starting with parallel or opposed spins."]}, "run_times": {"relaxation_and_ground_state": ["The learned potential PET-MAD, first guess at the structure, which DFT may not use (6 atoms): 9 s on 4 vCPUs (AMD EPYC).", "r²SCAN single point, 12 runs: from 8 s (6 atoms, 324 k-points, light settings) to 55 s (12 atoms, 200 k-points, spin-polarised, light settings) on 4 vCPUs (Intel Xeon), summing to 4.1 min.", "r²SCAN relaxation (6 atoms, 400 k-points, 5 steps): 19 s on 4 vCPUs (Intel Xeon).", "r²SCAN relaxation (6 atoms, 972 k-points, 4 steps): 12 s on 16 vCPUs (Intel Xeon).", "r²SCAN single point with band energies (6 atoms, 480 k-points, bands at 358 k-points): 9 s on 16 vCPUs (Intel Xeon).", "r²SCAN single point with density of states (6 atoms, 192 k-points, 1,536-point k-mesh for the density of states): 29 s on 4 vCPUs (Intel Xeon).", "r²SCAN+SOC single point with density of states (6 atoms, 192 k-points, 1,536-point k-mesh for the density of states): 23 s on 16 vCPUs (Intel Xeon).", "Together these used 32 vCPU-minutes."]}}